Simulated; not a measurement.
{"formula": "PdTi2S4", "space_group": "C2/m", "property": "orbital make-up of the electronic states", "method": {"name": "r²SCAN, with Löwdin's projections of the states", "program": "our DFT code", "known_error": "In our tests on 61 crystals, our DFT code and VASP agreed within 0.05 eV on a centre and 1 point on a share nine times in ten, but another choice of orbitals often changes a share by 10 to 60% of itself, and typically moves a centre by 0.1 eV, or by 0.3 for an early metal's d and 0.7 for a metal's p."}, "notes": ["Our DFT code projects the states on free atoms' orbitals, made orthogonal by Löwdin's method, and our own script averages over energy, so counts and shares are approximate.", "A shell's centre is the mean energy of the middle 80% of its filled states, over all its element's atoms, and its marks are the means around their 10% and 90% points. Its count includes its share of the bonds, so a formally empty shell has one too.", "Energies are from the Fermi level, and states are counted down to −12 eV, or −17 for Ti 3d and S 3p. A shell may have gaps between its marks, so its centre is a mean and needn't be a level. Weight in a distant band can pull a mark far out, and the centre too.", "Densities of states are of both spins, and are converged to about 5%, except beside narrow peaks and in dips. Those at the Fermi level are averaged over about 0.1 eV, so beside a steep edge they take in its tail.", "The rest of the states lies in shells that aren't named, such as most elements' outer s, or in no orbital, as between the atoms. Most metals' empty p shells aren't projected on, so their neighbours' counts and shares take in part of that weight."], "structure": {"cell": {"a": 13.32, "b": 3.446, "c": 5.948, "beta": 116.48}, "sites": [["Pd", "2a", 0, 0, 0], ["Ti", "4i", 0.2553, 0, 0.2507], ["S", "4i", 0.1288, 0, 0.7968], ["S", "4i", 0.367, 0, 0.6999]], "relaxed_in": "r²SCAN", "starting_structure": "a calculated one from the Alexandria database"}, "values": {"filled_shells": {"Pd 4d": {"electrons_per_atom": 9.0, "centre_eV": -2.94, "lower_mark_eV": -5.4, "upper_mark_eV": -0.9}, "Ti 3d": {"electrons_per_atom": 2.7, "centre_eV": -3.35, "lower_mark_eV": null, "upper_mark_eV": -0.6}, "S 3p": {"electrons_per_atom": 4.6, "centre_eV": -4.18, "lower_mark_eV": -6.1, "upper_mark_eV": -1.7}}, "states_at_the_fermi_level_per_eV_per_atom": 0.23, "mean_states_per_eV_per_atom_in_ranges_from_the_fermi_level": {"−1.5 to 0 eV": 0.4, "−0.3 to 0 eV": 0.28, "0 to 0.3 eV": 0.28, "0 to 1.5 eV": 0.84}, "shares_at_the_fermi_level_percent": {"Ti 3d": 36, "S 3p": 30, "Pd 4d": 27, "the rest": 7}, "states_at_the_fermi_level_per_eV_per_atom_of_its_element": {"Pd 4d": 0.44, "Ti 3d": 0.29, "S 3p": 0.12}}, "ground_state": {"method": "r²SCAN", "program": "our DFT code", "energy_above_hull_meV_per_atom": 7, "magnetic_order": "none"}, "notes_on_the_results": {"notes": ["Part of Ti 3d lies far down, among the s bands, which pull its lower mark down to −8.3 eV, so that isn't given as a value.", "Within 1.5 eV of the Fermi level the density of states, per eV and atom and averaged over about 0.1 eV, is highest (1.66) at +1.40 eV. Within 1.5 eV of the Fermi level it is lowest (0.17) at −1.30 eV."]}, "run_times": {"this_property": ["Our DFT code, r²SCAN single point with density of states (7 atoms, 847 k-points, 5,200-point k-mesh for the density of states): 36 s on 16 vCPUs (AMD EPYC)."]}}